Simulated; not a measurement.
{"formula": "MgRu2Sn", "space_group": "Fm-3m", "property": "magnetic moments under pressure", "method": {"name": "r²SCAN, from cells of slightly less and more volume with the shape and atoms relaxed, at 0 K", "program": "dft", "known_error": "In our tests of r²SCAN on three strongly magnetic metals, the net moment's fall with pressure was within 12% of the measured one in two of them, but three times too small in YFe₂, and in 29 crystals whose d ln m/d ln V was 1 or more, another meta-GGA found no magnetic order in half, and typically differed by a factor of two in the rest."}, "notes": ["The values leave out spin–orbit coupling."], "caution": "The crystal's structure or ground state is in some doubt; see the notes after the results.", "values": {"log_moment_slope_with_log_volume": 3.12, "hydrostatic_bulk_modulus_GPa": 173}, "structure": {"cell": {"a": 6.289}, "sites": [["Mg", "4a", 0, 0, 0], ["Ru", "8c", 0.25, 0.25, 0.25], ["Sn", "4b", 0.5, 0.5, 0.5]], "relaxed_in": "r²SCAN", "starting_structure": "a calculated one from the Open Quantum Materials Database"}, "ground_state": {"method": "r²SCAN", "program": "dft", "energy_above_hull_meV_per_atom": 41, "magnetic_order": "ferromagnetic", "kind_of_order_is_decided_in_this_method": false}, "notes_on_the_results": {"notes": ["With 2% less and more volume (steps of 0.02 in ln V), and the shape and atoms relaxed, in the same magnetic order, the pressure changes by +3.61 and −3.30 GPa, which is a bulk modulus of 173 GPa.", "The integral of the spin density's size, which is 0.15 μB per atom, changes by −7.02% when squeezed and by +5.47% when stretched, so d ln m/d ln V is 3.12. The net moment changes by −0.036 and +0.027 μB per formula unit.", "The remaining notes are on the crystal's structure and ground state.", "The magnetic order is undecided, since the lowest states are too close to rank with confidence. DFT often gives a metal weak moments that the real one lacks, so this one's may not be real."]}, "run_times": {"this_property": ["r²SCAN relaxation in a fixed cell, 3 runs (4 atoms, 15×15×15 k-mesh, spin-polarised, 1 step): 8 to 15 s each on 16 vCPUs (Intel Xeon), summing to 33 s."]}}